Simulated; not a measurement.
{"formula": "Pt2Sn3", "space_group": "P6_3/mmc", "property": "Raman spectrum", "method": {"name": "harmonic modes at Γ, from force constants by perturbation theory in r²SCAN", "program": "The DFT code, with our own scripts for the modes and their symmetries", "known_error": "In our tests on 8 metals, half of 23 measured Raman lines were met within 2.1%, but three were 13 to 15% off."}, "notes": ["The lines' areas aren't calculated.", "The k-points can move a metal's low modes far: in our tests a denser mesh raised one by half in one metal, and made a large imaginary one real in another.", "The values leave out spin–orbit coupling."], "caution": "Some of these results are doubtful; see the notes after them.", "structure": {"cell": {"a": 4.368, "c": 13.068}, "sites": [["Pt", "4f", "1/3", "2/3", 0.1428], ["Sn", "2b", 0, 0, 0.25], ["Sn", "4f", "1/3", "2/3", 0.5714]], "relaxed_in": "r²SCAN", "starting_structure": "a measured one from the Crystallography Open Database"}, "values": {"lines_allowed_by_symmetry": 7, "strongest_line_cm-1": null, "strongest_line_percent_of_area": null, "strongest_line_efficiency_1e-9_per_cm_per_sr": null, "total_efficiency_1e-9_per_cm_per_sr": null, "lines": [{"frequency_cm-1": 43, "symmetry": "E2g", "kinetic_energy_and_motion": "Pt 62%, Sn 38%"}, {"frequency_cm-1": 48, "symmetry": "E1g", "kinetic_energy_and_motion": "Pt 80%, Sn 20%"}, {"frequency_cm-1": 119, "symmetry": "E2g", "kinetic_energy_and_motion": "Sn 86%"}, {"frequency_cm-1": 134, "symmetry": "A1g", "kinetic_energy_and_motion": "Pt 87%"}, {"frequency_cm-1": 153, "symmetry": "A1g", "kinetic_energy_and_motion": "Sn 87%"}, {"frequency_cm-1": 172, "symmetry": "E1g", "kinetic_energy_and_motion": "Sn 80%, Pt 20%"}, {"frequency_cm-1": 172, "symmetry": "E2g", "kinetic_energy_and_motion": "Sn 76%, Pt 24%"}], "optical_modes_by_where_symmetry_allows_them": {"Raman": "2A1g + 2E1g + 3E2g", "infrared": "2A2u + 2E1u", "neither Raman nor infrared": "3B1g + 2B2u + 2E2u"}}, "ground_state": {"method": "r²SCAN", "program": "dft", "energy_above_hull_meV_per_atom": 0, "magnetic_order": "none"}, "notes_on_the_results": {"notes": ["In r²SCAN the crystal has no gap, so any laser would be in resonance.", "A separate calculation of its harmonic spectrum, by frozen waves, found no imaginary mode at its own wavevectors."]}, "run_times": {"this_property": ["r²SCAN DFPT Γ-point phonons with their ground state (10 atoms, 484 k-points): 3.8 min on 16 vCPUs (AMD EPYC)."]}}